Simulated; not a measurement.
{"formula": "Ba4Mo3O10", "space_group": "C2/m", "property": "electric field gradients and quadrupole couplings", "method": {"name": "r²SCAN+U (U = 2.7 eV on Mo)", "program": "dft", "known_error": "In our tests on 74 crystals, none a known magnet or with a U, 83 quadrupole couplings lay typically 10% from the measured ones, but small ones can be far off, and in four salts with nearly degenerate d orbitals Fe's Mössbauer splittings were mostly 1.6 to 3 times too large."}, "notes": ["The gradients are for atoms at rest. Vzz is the tensor's principal value of largest size. A coupling is the size of eQVzz/h, for the isotope's tabulated quadrupole moment Q (Stone, IAEA, INDC(NDS)-0833, 2021). A site's number counts its element's sites in the structure's order.", "The gradients are those of the magnetic state, whose order, uneven filling of the orbitals or slight distortion can give a site a gradient or an asymmetry that the structure's symmetry forbids. Where it makes a site's atoms differ, the largest is given. An NQR line leaves out the hyperfine field of that order, which would split it.", "The remaining notes are on the crystal's structure and ground state.", "The crystal's structure is within 0.1 Å of space group Immm.", "r²SCAN+U can choose the wrong magnetic order, or give one to a crystal that really has none.", "With a U, an order of the d orbitals can distort a crystal far more than it really does."], "caution": "Some of these results are doubtful; see the notes after them.", "structure": {"cell": {"a": 5.727, "b": 29.901, "c": 4.004, "beta": 133.89}, "sites": [["Ba", "4g", 0, 0.2967, 0], ["Ba", "4g", 0, 0.431, 0], ["Mo", "2a", 0, 0, 0], ["Mo", "4g", 0, 0.1384, 0], ["O", "2c", 0, 0, 0.5], ["O", "2d", 0, 0.5, 0.5], ["O", "4g", 0, 0.0669, 0], ["O", "4g", 0, 0.2073, 0], ["O", "4h", 0, 0.1373, 0.5], ["O", "4h", 0, 0.3623, 0.5]], "relaxed_in": "r²SCAN+U (U = 2.7 eV on Mo)", "starting_structure": "a calculated one from the Alexandria database"}, "values": {"sites": {"Ba1": {"Vzz_1e21_V_per_m2": -3.28, "asymmetry": 0.52, "isotope": "137Ba", "quadrupole_coupling_size_MHz": 18.7, "highest_NQR_line_MHz": 9.79}, "Ba2": {"Vzz_1e21_V_per_m2": -2.68, "asymmetry": 0.02, "isotope": "137Ba", "quadrupole_coupling_size_MHz": 15.3, "highest_NQR_line_MHz": 7.66}, "Mo1": {"Vzz_1e21_V_per_m2": 11.7, "asymmetry": 0.69, "isotope": "95Mo", "quadrupole_coupling_size_MHz": 6.23, "highest_NQR_line_MHz": 1.73}, "Mo2": {"Vzz_1e21_V_per_m2": null}, "O1": {"Vzz_1e21_V_per_m2": 3.51, "asymmetry": 0.17, "Vzz_axis": "along c (towards a neighbouring Mo)", "isotope": "17O", "quadrupole_coupling_size_MHz": 2.17, "highest_NQR_line_MHz": 0.649}, "O2": {"Vzz_1e21_V_per_m2": 5.81, "asymmetry": 0.14, "Vzz_axis": "towards a neighbouring Mo", "isotope": "17O", "quadrupole_coupling_size_MHz": 3.59, "highest_NQR_line_MHz": 1.07}, "O3": {"Vzz_1e21_V_per_m2": -4.43, "asymmetry": 0.98, "isotope": "17O", "quadrupole_coupling_size_MHz": 2.74, "highest_NQR_line_MHz": 0.727}, "O4": {"Vzz_1e21_V_per_m2": 3.18, "asymmetry": 0.49, "Vzz_axis": "along b (towards a neighbouring Mo)", "isotope": "17O", "quadrupole_coupling_size_MHz": 1.97, "highest_NQR_line_MHz": 0.567}, "O5": {"Vzz_1e21_V_per_m2": 2.03, "asymmetry": 0.43, "Vzz_axis": "along c (towards a neighbouring Mo)", "isotope": "17O", "quadrupole_coupling_size_MHz": 1.26, "highest_NQR_line_MHz": 0.364}, "O6": {"Vzz_1e21_V_per_m2": 5.27, "asymmetry": 0.49, "Vzz_axis": "towards a neighbouring Mo", "isotope": "17O", "quadrupole_coupling_size_MHz": 3.26, "highest_NQR_line_MHz": 0.938}}}, "ground_state": {"method": "r²SCAN+U", "program": "dft", "energy_above_hull_meV_per_atom": 23, "magnetic_order": "antiferromagnetic"}, "notes_on_the_results": {"notes": ["In 10²¹ V/m², Vzz comes out as +2.34 (asymmetry 0.36) at Mo2. That isn't given as a value, since it changes much with the k-points.", "At O5, a coarser mesh of k-points changes the gradient by 16%.", "By Löwdin's projections, O2's p orbital along the axis of Vzz holds 1.57 electrons, and the two across it 1.70 each on average; O3's p orbital along the axis of Vzz holds 1.73 electrons, and the two across it 1.62 each on average; O6's p orbital along the axis of Vzz holds 1.58 electrons, and the two across it 1.70 each on average. These counts move charge from anions to cations, so they compare only between sites with like neighbours, and to about 0.03 electron. In our tests an imbalance of under 0.2 electron followed the gradient poorly.", "At Ba1, Ba2 and Mo1, a coarser mesh of k-points may change the gradient by up to a quarter, or by 0.04 × 10²¹ V/m² where it is small.", "Where the asymmetry is near 1, Vzz's sign and axis say little.", "The remaining notes are on the crystal's structure and ground state.", "The crystal's relaxation began in space group I4/mmm with 17 atoms in the primitive cell, and didn't keep that symmetry.", "Another structure of this formula, one from Alexandria in space group Cmmm, lies 11 meV per atom below the crystal.", "The electrons with a U may settle in several states, and this is the lowest that a search found in this cell.", "The crystal comes out as a metal with its U, which suits insulators: a U favours moments, and an order of charges or orbitals that would open a gap can be missed."]}, "run_times": {"this_property": ["r²SCAN+U single point with electric field gradients, 2 runs (34 atoms, spin-polarised): 1.9 min (128 k-points) and 3.4 min (234 k-points) on 16 vCPUs (AMD EPYC).", "r²SCAN+U single point (34 atoms, 288 k-points, spin-polarised): 2.1 min on 32 vCPUs (AMD EPYC).", "Together these used 2.6 vCPU-hours."]}}